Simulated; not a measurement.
{"formula": "Mg0.875Zn0.125SiN2", "space_group": "Pna2_1", "property": "random alloy", "of": {"alloy": "Mg1-xZnxSiN2", "x": 0.125}, "method": {"name": "r²SCAN on a special quasirandom cell of 128 atoms, at 0 K and without the entropy of mixing; the gap is HSE06's without spin–orbit coupling, self-consistent on one k-point, plus what a dense mesh adds in the end members, and with degenerate band edges averaged", "program": "The DFT code, and icet 4.0 for the arrangement", "known_error": "In our tests on crystals other than halides to which it gave 4 to 6 eV, HSE06 missed 14 measured band gaps by 0.4 eV on average, nearly always too narrow, and 28 edges of absorption by as much, either way."}, "notes": ["In our tests two codes' mixing energies differed by up to 1.3 meV per atom, which here would be 0.05 eV in the interaction parameter.", "The cell holds only 4 Zn atoms, so it is a rough stand-in for a random alloy, above all for the bowing.", "The distances are means over each shared site's 4 nearest atoms.", "The formation energy is relative to hcp Mg, hcp Zn, diamond Si and N₂ molecules.", "Coordinates of k are in the reciprocal axes of the conventional cell."], "values": {"band_gap_eV": 5.39, "band_gap_with_spin_orbit_eV": 5.39, "gap_type": "indirect", "valence_top_at": "zone-boundary point k = (0, 0.5, 0.5)", "conduction_bottom_at": "Γ", "least_direct_gap_eV": 5.92, "bowing_at_this_x_eV": 0.49, "end_members_gaps_in_this_structure_eV": {"MgSiN2": 5.53, "ZnSiN2": 4.85}, "mixing_energy_meV_per_atom": -0.5, "interaction_parameter_eV_per_shared_site": -0.017, "formation_energy_eV_per_atom": -1.319, "density_g_per_cm3": 3.36, "volume_Å3_per_atom": 10.56, "volume_above_vegards_law_percent": 0.0, "mean_nearest_neighbour_distances_Å": {"Mg–N": 2.09, "Zn–N": 2.06}}, "structure": {"cell": {"a": 5.267, "b": 6.426, "c": 4.991}, "sites": [[{"Mg": 0.875, "Zn": 0.125}, "4a", 0.0843, 0.123, 0], ["Si", "4a", 0.0704, 0.6254, 0.0107], ["N", "4a", 0.0496, 0.5957, 0.3576], ["N", "4a", 0.1094, 0.1553, 0.4204]], "relaxed_in": "r²SCAN", "starting_structure": "one between the relaxed MgSiN2 and ZnSiN2, both begun in the structure of MgSiN2, which is a calculated one from the Materials Project"}, "ground_state": {"method": "r²SCAN", "program": "dft", "energy_above_hull_meV_per_atom": 0}, "notes_on_the_results": {"notes": ["The structure is the supercell's average, in MgSiN2's symmetry, and the atoms lie up to 0.05 Å from its sites. A learned potential took the relaxation's first steps, and DFT finished it."]}, "run_times": {"this_property": ["r²SCAN single point, 2 runs (16 atoms): 9 s (72 k-points, spin-polarised) and 10 s (240 k-points) on 4 vCPUs (AMD EPYC).", "r²SCAN relaxation (16 atoms, 72 k-points, 5 steps): 9 s on 4 vCPUs (AMD EPYC).", "r²SCAN single point with band energies (16 atoms, 72 k-points, bands at 93 k-points): 6 s on 16 vCPUs (AMD EPYC).", "r²SCAN single point with band energies (16 atoms, 72 k-points, bands at 15 k-points): 9 s on 4 vCPUs (AMD EPYC).", "The learned potential PET-MAD, first guess at the structure, which DFT may not use (16 atoms): 13 s on 4 vCPUs (Intel Xeon).", "r²SCAN single point, 4 runs (16 atoms): from 10 s (240 k-points) to 17 s (72 k-points, spin-polarised) on 4 vCPUs (AMD EPYC), summing to 59 s.", "r²SCAN relaxation (16 atoms, 72 k-points, 4 steps): 9 s on 4 vCPUs (AMD EPYC).", "r²SCAN relaxation (128 atoms, 2×2×2 k-mesh, 4 steps): 48 s on 16 vCPUs (AMD EPYC).", "r²SCAN single point with band energies, 2 runs: 8 s (16 atoms, 72 k-points, bands at 93 k-points) and 15 s (128 atoms, 1 k-point, bands at 2 k-points) on 16 vCPUs (AMD EPYC).", "r²SCAN single point with band energies, 5 runs (16 atoms): from 7 s (8 k-points, bands at 4 k-points) to 15 s (72 k-points, bands at 25 k-points) on 4 vCPUs (AMD EPYC), summing to 56 s.", "The learned potential PET-MAD, relaxations of the shaken end members, with the choice of their supercell (128 atoms): 40 s on 4 vCPUs (Intel Xeon).", "HSE06 single point with band energies, 4 runs (16 atoms, bands at 4 k-points): from 12 s (36 k-points) to 17 s (8 k-points) on 16 vCPUs (AMD EPYC), summing to 59 s.", "icet and the learned potential PET-MAD, search for a special quasirandom structure, and its relaxation to start DFT from (128 atoms): 65 s on 4 vCPUs (AMD EPYC).", "r²SCAN+SOC single point with band energies, 2 runs (16 atoms, 8 k-points, bands at 4 k-points): 17 to 18 s each on 4 vCPUs (AMD EPYC).", "HSE06 single point with unfolded bands (128 atoms, 1 k-point, bands at 2 k-points): 11 min on 16 vCPUs (AMD EPYC).", "Together these used 3.9 vCPU-hours.", "Its runs, timed or not, include those on its pure end members."]}}